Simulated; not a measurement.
{"formula": "C12H15ClN2O5", "space_group": "P-1", "property": "electric field gradients and quadrupole couplings", "method": {"name": "r²SCAN+rVV10", "program": "dft", "known_error": "In our tests on 74 crystals, 83 quadrupole couplings of various elements lay typically 10% from the measured ones, and within 25% four times in five, though small ones can be far off."}, "notes": ["The gradients are for atoms at rest. Vzz is the tensor's principal value of largest size. A coupling is the size of eQVzz/h, for the isotope's tabulated quadrupole moment Q (Stone, IAEA, INDC(NDS)-0833, 2021). A site's number counts its element's sites in the structure's order.", "Our tests had no ²H, and no ¹⁴N in a molecule. Where water or a CH₃, NH₃ or NH₄ group turns, a measured coupling is an average, and can be far smaller.", "The remaining notes are on the crystal's structure and ground state.", "In a crystal of molecules, the gap in r²SCAN+rVV10 was typically 35 to 45% narrower than by G₀W₀ in our tests."], "caution": "Some of these results are doubtful; see the notes after them.", "values": {"sites": {"C1": {"Vzz_1e21_V_per_m2": 3.07, "asymmetry": 0.21}, "C2": {"Vzz_1e21_V_per_m2": -3.12, "asymmetry": 0.21}, "C3": {"Vzz_1e21_V_per_m2": 1.84, "asymmetry": 0.43}, "C4": {"Vzz_1e21_V_per_m2": 3.34, "asymmetry": 0.76}, "C5": {"Vzz_1e21_V_per_m2": 1.62, "asymmetry": 0.6}, "C6": {"Vzz_1e21_V_per_m2": 3.17, "asymmetry": 0.07}, "C7": {"Vzz_1e21_V_per_m2": 3.79, "asymmetry": 0.39}, "C8": {"Vzz_1e21_V_per_m2": -3.27, "asymmetry": 0.75}, "C9": {"Vzz_1e21_V_per_m2": 1.62, "asymmetry": 0.41}, "C10": {"Vzz_1e21_V_per_m2": 3.74, "asymmetry": 0.53}, "C11": {"Vzz_1e21_V_per_m2": 1.55, "asymmetry": 0.42}, "C12": {"Vzz_1e21_V_per_m2": -3.26, "asymmetry": 0.71}, "H1": {"Vzz_1e21_V_per_m2": 2.85, "asymmetry": 0.06, "isotope": "2H", "quadrupole_coupling_size_MHz": 0.197, "highest_NQR_line_MHz": 0.151}, "H2": {"Vzz_1e21_V_per_m2": 3.15, "asymmetry": 0.13, "isotope": "2H", "quadrupole_coupling_size_MHz": 0.218, "highest_NQR_line_MHz": 0.17}, "H3": {"Vzz_1e21_V_per_m2": 2.86, "asymmetry": 0.08, "isotope": "2H", "quadrupole_coupling_size_MHz": 0.197, "highest_NQR_line_MHz": 0.152}, "H4": {"Vzz_1e21_V_per_m2": 2.17, "asymmetry": 0.18, "isotope": "2H", "quadrupole_coupling_size_MHz": 0.15, "highest_NQR_line_MHz": 0.119}, "H5": {"Vzz_1e21_V_per_m2": 3.58, "asymmetry": 0.11, "isotope": "2H", "quadrupole_coupling_size_MHz": 0.248, "highest_NQR_line_MHz": 0.193}, "H6": {"Vzz_1e21_V_per_m2": 2.92, "asymmetry": 0.04, "isotope": "2H", "quadrupole_coupling_size_MHz": 0.201, "highest_NQR_line_MHz": 0.153}, "H7": {"Vzz_1e21_V_per_m2": 2.82, "asymmetry": 0.08, "isotope": "2H", "quadrupole_coupling_size_MHz": 0.195, "highest_NQR_line_MHz": 0.15}, "H8": {"Vzz_1e21_V_per_m2": 3.36, "asymmetry": 0.17, "isotope": "2H", "quadrupole_coupling_size_MHz": 0.232, "highest_NQR_line_MHz": 0.184}, "H9": {"Vzz_1e21_V_per_m2": 2.84, "asymmetry": 0.09, "isotope": "2H", "quadrupole_coupling_size_MHz": 0.196, "highest_NQR_line_MHz": 0.152}, "H10": {"Vzz_1e21_V_per_m2": 3.39, "asymmetry": 0.13, "isotope": "2H", "quadrupole_coupling_size_MHz": 0.234, "highest_NQR_line_MHz": 0.183}, "H11": {"Vzz_1e21_V_per_m2": 2.42, "asymmetry": 0.21, "isotope": "2H", "quadrupole_coupling_size_MHz": 0.167, "highest_NQR_line_MHz": 0.134}, "H12": {"Vzz_1e21_V_per_m2": 2.95, "asymmetry": 0.2, "isotope": "2H", "quadrupole_coupling_size_MHz": 0.204, "highest_NQR_line_MHz": 0.163}, "H13": {"Vzz_1e21_V_per_m2": 2.88, "asymmetry": 0.08, "isotope": "2H", "quadrupole_coupling_size_MHz": 0.199, "highest_NQR_line_MHz": 0.154}, "H14": {"Vzz_1e21_V_per_m2": 2.81, "asymmetry": 0.09, "isotope": "2H", "quadrupole_coupling_size_MHz": 0.194, "highest_NQR_line_MHz": 0.15}, "H15": {"Vzz_1e21_V_per_m2": 3.7, "asymmetry": 0.12, "isotope": "2H", "quadrupole_coupling_size_MHz": 0.256, "highest_NQR_line_MHz": 0.199}, "O1": {"Vzz_1e21_V_per_m2": -13.2, "asymmetry": 0.73, "isotope": "17O", "quadrupole_coupling_size_MHz": 8.19, "highest_NQR_line_MHz": 2.27}, "O2": {"Vzz_1e21_V_per_m2": 14.3, "asymmetry": 0.47, "isotope": "17O", "quadrupole_coupling_size_MHz": 8.88, "highest_NQR_line_MHz": 2.56}, "O3": {"Vzz_1e21_V_per_m2": -13.2, "asymmetry": 0.57, "isotope": "17O", "quadrupole_coupling_size_MHz": 8.16, "highest_NQR_line_MHz": 2.32}, "O4": {"Vzz_1e21_V_per_m2": -12.1, "asymmetry": 0.77, "isotope": "17O", "quadrupole_coupling_size_MHz": 7.5, "highest_NQR_line_MHz": 2.06}, "O5": {"Vzz_1e21_V_per_m2": -13.8, "asymmetry": 0.79, "isotope": "17O", "quadrupole_coupling_size_MHz": 8.54, "highest_NQR_line_MHz": 2.34}, "N1": {"Vzz_1e21_V_per_m2": -5.91, "asymmetry": 0.49, "isotope": "14N", "quadrupole_coupling_size_MHz": 2.92, "highest_NQR_line_MHz": 2.55}, "N2": {"Vzz_1e21_V_per_m2": -3.36, "asymmetry": 0.91, "isotope": "14N", "quadrupole_coupling_size_MHz": 1.66, "highest_NQR_line_MHz": 1.63}, "Cl": {"Vzz_1e21_V_per_m2": 35.5, "asymmetry": 0.11, "Vzz_axis": "towards a neighbouring C", "isotope": "35Cl", "quadrupole_coupling_size_MHz": 70.1, "highest_NQR_line_MHz": 35.1}}}, "structure": {"cell": {"a": 7.953, "b": 8.529, "c": 9.847, "alpha": 89.58, "beta": 81.57, "gamma": 100.43}, "sites": [["C", "2i", 0.0236, 0.1508, 0.2949], ["C", "2i", 0.0599, 0.5889, 0.6918], ["C", "2i", 0.0289, 0.4476, 0.1748], ["C", "2i", 0.0581, 0.7391, 0.6329], ["C", "2i", 0.1058, 0.1858, 0.1599], ["C", "2i", 0.1089, 0.3365, 0.102], ["C", "2i", 0.1874, 0.0639, 0.0811], ["C", "2i", 0.3695, 0.7041, 0.8886], ["C", "2i", 0.4465, 0.2376, 0.3716], ["C", "2i", 0.4591, 0.3889, 0.306], ["C", "2i", 0.4454, 0.586, 0.8284], ["C", "2i", 0.5241, 0.1241, 0.3047], ["H", "2i", 0.0224, 0.0366, 0.3437], ["H", "2i", 0.022, 0.1669, 0.777], ["H", "2i", 0.0309, 0.5642, 0.1294], ["H", "2i", 0.1422, 0.3869, 0.6777], ["H", "2i", 0.2018, 0.1993, 0.8205], ["H", "2i", 0.1737, 0.3657, -0.002], ["H", "2i", 0.2956, 0.6916, 0.9905], ["H", "2i", 0.31, 0.4878, 0.4579], ["H", "2i", 0.3742, 0.2116, 0.4739], ["H", "2i", 0.3355, 0.8346, 0.1722], ["H", "2i", 0.3311, 0.9363, 0.8741], ["H", "2i", 0.3929, 0.6079, 0.3106], ["H", "2i", 0.4342, 0.473, 0.8828], ["H", "2i", 0.516, 0.0056, 0.3479], ["H", "2i", 0.4742, 0.1869, 0.8736], ["O", "2i", 0.1414, 0.2228, 0.7453], ["O", "2i", 0.1461, 0.488, 0.6215], ["O", "2i", 0.1723, 0.9264, 0.1352], ["O", "2i", 0.2685, 0.102, 0.9607], ["O", "2i", 0.4251, 0.7785, 0.1959], ["N", "2i", 0.3869, 0.5044, 0.3655], ["N", "2i", 0.3855, 0.847, 0.8233], ["Cl", "2i", 0.1668, 0.7894, 0.4681]], "relaxed_in": "r²SCAN+rVV10", "starting_structure": "a measured one from the Crystallography Open Database"}, "ground_state": {"method": "r²SCAN+rVV10", "program": "dft", "energy_above_hull_meV_per_atom": 182, "magnetic_order": "none"}, "notes_on_the_results": {"notes": ["By Löwdin's projections, Cl's p orbital along the axis of Vzz holds 1.27 electrons, and the two across it 1.94 each on average. These counts move charge from anions to cations, so they compare only between sites with like neighbours, and to about 0.03 electron. In our tests such counts followed large changes of a gradient, but not always those of about 10%.", "Where the asymmetry is near 1, Vzz's sign and axis say little.", "The remaining notes are on the crystal's structure and ground state.", "Its volume ends 10% smaller and its cell's b ends 7% shorter than in the measured structure from which it began. The calculation leaves out thermal and zero-point expansion."]}, "run_times": {"this_property": ["r²SCAN+rVV10 single point with electric field gradients (70 atoms, 72 k-points): 27 s on 16 vCPUs (AMD EPYC).", "r²SCAN+rVV10 single point (70 atoms, 72 k-points): 51 s on 16 vCPUs (AMD EPYC).", "Together these used 21 vCPU-minutes."]}}